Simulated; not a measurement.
{"formula": "C12H11FeNO5S", "space_group": "P-1", "property": "electric field gradients and quadrupole couplings", "method": {"name": "r²SCAN+rVV10", "program": "dft", "known_error": "In our tests on 74 crystals, 83 quadrupole couplings of various elements lay typically 10% from the measured ones, and within 25% four times in five, though small ones can be far off."}, "notes": ["The gradients are for atoms at rest. Vzz is the tensor's principal value of largest size. A coupling is the size of eQVzz/h, for the isotope's tabulated quadrupole moment Q (Stone, IAEA, INDC(NDS)-0833, 2021). A site's number counts its element's sites in the structure's order.", "Our tests had no ²H, and no ¹⁴N in a molecule. Where water or a CH₃, NH₃ or NH₄ group turns, a measured coupling is an average, and can be far smaller.", "The remaining notes are on the crystal's structure and ground state.", "In a crystal of molecules, the gap in r²SCAN+rVV10 was typically 35 to 45% narrower than by G₀W₀ in our tests."], "caution": "Some of these results are doubtful; see the notes after them.", "structure": {"cell": {"a": 7.618, "b": 8.025, "c": 10.784, "alpha": 99.23, "beta": 104.4, "gamma": 93.67}, "sites": [["N", "2i", 0.0671, 0.2401, 0.3553], ["H", "2i", 0.0773, 0.6277, 0.9273], ["H", "2i", 0.1284, 0.6691, 0.3506], ["H", "2i", 0.1788, 0.227, 0.6737], ["H", "2i", 0.2509, 0.5749, 0.8021], ["H", "2i", 0.3054, 0.6264, 0.5687], ["H", "2i", 0.3118, 0.7971, 0.8318], ["H", "2i", 0.3751, 0.0539, 0.5188], ["H", "2i", 0.3657, 0.7734, 0.0694], ["H", "2i", 0.4581, 0.2634, 0.5236], ["H", "2i", 0.4514, 0.3523, 0.905], ["H", "2i", 0.484, 0.7556, 0.2302], ["Fe", "2i", 0.1668, 0.178, 0.206], ["C", "2i", 0.0784, 0.9647, 0.1798], ["C", "2i", 0.0729, 0.6964, 0.4339], ["C", "2i", 0.0988, 0.2476, 0.5803], ["C", "2i", 0.0989, 0.7074, 0.6603], ["C", "2i", 0.1674, 0.219, 0.4721], ["C", "2i", 0.1724, 0.672, 0.5548], ["C", "2i", 0.1965, 0.6973, 0.7973], ["C", "2i", 0.2645, 0.1306, 0.0754], ["C", "2i", 0.3047, 0.5322, 0.1188], ["C", "2i", 0.3486, 0.1626, 0.4695], ["C", "2i", 0.3683, 0.1199, 0.3295], ["C", "2i", 0.4323, 0.6878, 0.1304], ["O", "2i", 0.0409, 0.8208, 0.1672], ["O", "2i", 0.0749, 0.7219, 0.879], ["O", "2i", 0.1888, 0.4728, 0.0167], ["O", "2i", 0.3315, 0.0932, -0.0078], ["O", "2i", 0.5049, 0.0613, 0.312], ["S", "2i", 0.341, 0.4417, 0.2587]], "relaxed_in": "r²SCAN+rVV10", "starting_structure": "a measured one from the Crystallography Open Database"}, "values": {"sites": {"N": {"Vzz_1e21_V_per_m2": -4.95, "asymmetry": 0.1, "Vzz_axis": "at 60° to its shortest bond (to C)", "isotope": "14N", "quadrupole_coupling_size_MHz": 2.45, "highest_NQR_line_MHz": 1.9}, "H1": {"Vzz_1e21_V_per_m2": 3.31, "asymmetry": 0.14, "isotope": "2H", "quadrupole_coupling_size_MHz": 0.229, "highest_NQR_line_MHz": 0.18}, "H2": {"Vzz_1e21_V_per_m2": 2.79, "asymmetry": 0.04, "isotope": "2H", "quadrupole_coupling_size_MHz": 0.193, "highest_NQR_line_MHz": 0.146}, "H3": {"Vzz_1e21_V_per_m2": 2.87, "asymmetry": 0.06, "isotope": "2H", "quadrupole_coupling_size_MHz": 0.198, "highest_NQR_line_MHz": 0.152}, "H4": {"Vzz_1e21_V_per_m2": 2.67, "asymmetry": 0.08, "isotope": "2H", "quadrupole_coupling_size_MHz": 0.185, "highest_NQR_line_MHz": 0.142}, "H5": {"Vzz_1e21_V_per_m2": 2.86, "asymmetry": 0.06, "isotope": "2H", "quadrupole_coupling_size_MHz": 0.197, "highest_NQR_line_MHz": 0.151}, "H6": {"Vzz_1e21_V_per_m2": 2.57, "asymmetry": 0.07, "isotope": "2H", "quadrupole_coupling_size_MHz": 0.178, "highest_NQR_line_MHz": 0.136}, "H7": {"Vzz_1e21_V_per_m2": 2.55, "asymmetry": 0.06, "isotope": "2H", "quadrupole_coupling_size_MHz": 0.176, "highest_NQR_line_MHz": 0.135}, "H8": {"Vzz_1e21_V_per_m2": 2.81, "asymmetry": 0.02, "isotope": "2H", "quadrupole_coupling_size_MHz": 0.194, "highest_NQR_line_MHz": 0.147}, "H9": {"Vzz_1e21_V_per_m2": 2.64, "asymmetry": 0.04, "isotope": "2H", "quadrupole_coupling_size_MHz": 0.182, "highest_NQR_line_MHz": 0.138}, "H10": {"Vzz_1e21_V_per_m2": 2.74, "asymmetry": 0.02, "isotope": "2H", "quadrupole_coupling_size_MHz": 0.189, "highest_NQR_line_MHz": 0.143}, "H11": {"Vzz_1e21_V_per_m2": 2.84, "asymmetry": 0.03, "isotope": "2H", "quadrupole_coupling_size_MHz": 0.196, "highest_NQR_line_MHz": 0.148}, "Fe": {"Vzz_1e21_V_per_m2": -3.05, "asymmetry": 0.69}, "C1": {"Vzz_1e21_V_per_m2": -6.55, "asymmetry": 0.12}, "C2": {"Vzz_1e21_V_per_m2": 3.94, "asymmetry": 0.08}, "C3": {"Vzz_1e21_V_per_m2": 2.55, "asymmetry": 0.12}, "C4": {"Vzz_1e21_V_per_m2": 2.64, "asymmetry": 0.97}, "C5": {"Vzz_1e21_V_per_m2": -2.67, "asymmetry": 0.99}, "C6": {"Vzz_1e21_V_per_m2": 2.62, "asymmetry": 0.18}, "C7": {"Vzz_1e21_V_per_m2": 4.09, "asymmetry": 0.28}, "C8": {"Vzz_1e21_V_per_m2": -6.77, "asymmetry": 0.12}, "C9": {"Vzz_1e21_V_per_m2": 4.15, "asymmetry": 0.4}, "C10": {"Vzz_1e21_V_per_m2": 0.82, "asymmetry": 0.91}, "C11": {"Vzz_1e21_V_per_m2": 5.22, "asymmetry": 0.31}, "C12": {"Vzz_1e21_V_per_m2": 0.9, "asymmetry": 0.58}, "O1": {"Vzz_1e21_V_per_m2": 1.23, "asymmetry": 0.76, "isotope": "17O", "quadrupole_coupling_size_MHz": 0.759, "highest_NQR_line_MHz": 0.209}, "O2": {"Vzz_1e21_V_per_m2": -17.4, "asymmetry": 0.76, "isotope": "17O", "quadrupole_coupling_size_MHz": 10.8, "highest_NQR_line_MHz": 2.96}, "O3": {"Vzz_1e21_V_per_m2": -14.6, "asymmetry": 0.11, "isotope": "17O", "quadrupole_coupling_size_MHz": 9.04, "highest_NQR_line_MHz": 2.71}, "O4": {"Vzz_1e21_V_per_m2": -1.0, "asymmetry": 0.91, "isotope": "17O", "quadrupole_coupling_size_MHz": 0.618, "highest_NQR_line_MHz": 0.166}, "O5": {"Vzz_1e21_V_per_m2": -13.5, "asymmetry": 0.2, "isotope": "17O", "quadrupole_coupling_size_MHz": 8.38, "highest_NQR_line_MHz": 2.49}, "S": {"Vzz_1e21_V_per_m2": 14.6, "asymmetry": 0.46, "isotope": "33S", "quadrupole_coupling_size_MHz": 24.5, "highest_NQR_line_MHz": 12.7}}}, "ground_state": {"method": "r²SCAN+rVV10", "program": "dft", "energy_above_hull_meV_per_atom": 250, "magnetic_order": "none"}, "notes_on_the_results": {"notes": ["By Löwdin's projections, N's p orbital along the axis of Vzz holds 1.48 electrons, and the two across it 1.23 each on average. These counts move charge from anions to cations, so they compare only between sites with like neighbours, and to about 0.03 electron. In our tests such counts followed large changes of a gradient, but not always those of about 10%.", "Where the asymmetry is near 1, Vzz's sign and axis say little.", "The remaining notes are on the crystal's structure and ground state.", "Its volume ends 5% smaller than in the measured structure from which it began. The calculation leaves out thermal and zero-point expansion."]}, "run_times": {"this_property": ["r²SCAN+rVV10 single point with electric field gradients (62 atoms, 72 k-points): 33 s on 16 vCPUs (AMD EPYC).", "r²SCAN+rVV10 single point (62 atoms, 72 k-points): 72 s on 16 vCPUs (Intel Xeon).", "Together these used 28 vCPU-minutes."]}}